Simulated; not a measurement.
{"formula": "La4PtAg2In", "space_group": "R-3m", "property": "Bader charges", "method": {"name": "r²SCAN, with Bader's analysis of the density", "program": "our DFT code", "known_error": "In our tests on over 100 crystals, our DFT code's and VASP's mean charges of an element differed by 0.01 e in the median, and by about 0.3 e at most, in perchlorates, where our DFT code's match a calculation with all the electrons."}, "notes": ["A Bader charge is not an oxidation state: in a salt it's usually smaller, and in an alloy it also counts how the atoms share the space.", "Our own script averages the atoms' charges, and gives any maximum of the density on a bond between two like atoms of a non-metal or metalloid to those atoms.", "Electrons between the atoms, as in an electride, count as an atom's unless the density has a maximum there.", "The values leave out spin–orbit coupling."], "structure": {"cell": {"a": 5.393, "c": 26.204}, "sites": [["La", "6c", 0, 0, 0.1137], ["La", "6c", 0, 0, 0.3678], ["Pt", "3a", 0, 0, 0], ["Ag", "6c", 0, 0, 0.2369], ["In", "3b", 0, 0, 0.5]], "relaxed_in": "r²SCAN", "starting_structure": "a calculated one from the Alexandria database"}, "values": {"mean_charges_e": {"La": 1.33, "Pt": -2.01, "Ag": -1.11, "In": -1.09}, "mean_basin_volumes_Å3": {"La": 24.0, "Pt": 33.0, "Ag": 28.9, "In": 33.1}}, "ground_state": {"method": "r²SCAN", "program": "our DFT code", "energy_above_hull_meV_per_atom": 17, "magnetic_order": "none"}, "run_times": {"this_property": ["Our DFT code, r²SCAN single point with Bader charges (8 atoms, 500 k-points): 29 s on 4 vCPUs (AMD EPYC)."]}}